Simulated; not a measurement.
{"material": "amorphous SiO₂/largely crystalline HfO₂ with an oxide layer of 75% Mg and 25% Ge", "family": "dipole layers between amorphous silica and largely crystalline hafnia", "design": {"dopant": "Ge", "codopant": "Mg", "share": 75}, "added_cations_1e14_per_cm2": {"Ge": 1.81, "Mg": 5.44}, "method": "Learned potentials made this structure. NEP89 quenched the two films, and PET-MAD relaxed them, and then, with every mass set to 25 u, melted the middle of the stack at 5000 K, held it at 3200 K for 4.5 ps, cooled it to 1400 K in 9 ps and then to 100 K, and relaxed it. r²SCAN at 500 eV (PAW, Γ point, dipole correction) then relaxed it for up to 12 steps, towards 0.12 eV/Å. Atoms tagged 0 stayed where the potentials put them, and those tagged 2 moved as one body. The undoped stacks' and crystalline oxides' values were calculated beforehand in the DFT code, with the same PAW files. A threshold shift is the vacuum step of a blank, which is the same stack with a layer of HfO₂, less this stack's.", "check_against_measurements": "This method missed its check: for six elements, differences between mean shifts were 0.32 V off, where 0.25 was allowed and predicting no change gives 0.44. That supports a large change's direction, and not its size. The other quantities are unchecked. No measured shift was compared for Ge.", "limits": "There is no silicon channel, gate metal or fixed charge, and the layer was put at the interface by hand. The potentials have no explicit long-range electrostatics. PET-MAD's energies favour large dipoles more than r²SCAN's do, so it probably exaggerates differences between layers. The slab's free faces can set its gap. The melt's height is fixed by an assumed volume for each oxide, which the added thickness mostly repeats.", "note": "This is one small glass. Its step scatters from glass to glass by 0.6 to 1.2 V, depending on the layer, so only the mean of many is a prediction. A state's shares are as the DFT code divides it among the atoms, and another division would give other shares.", "zero_of_the_shifts": "The blank only adds HfO₂ to HfO₂, which should shift nothing, yet its vacuum step lies 0.26 ± 0.05 V from that of the stack with no layer, for an unknown cause. So the zero of these shifts is unsure by about that much, and those from the blank were mostly more negative than the measured ones.", "threshold_shift_of_all_cells_V": {"mean": -0.305, "standard_error": 0.086, "cells": 127, "mean_from_the_stack_with_no_layer": -0.042}, "r2SCAN": {"vacuum_step_hafnia_less_silica_eV": -2.941, "slab_gap_eV": 3.306, "highest_filled_state_shares": {"Si": 0.03, "O": 0.95, "Hf": 0.0, "Mg": 0.02, "Ge": 0.0}, "lowest_empty_state_shares": {"Si": 0.0, "O": 0.4, "Hf": 0.59, "Mg": 0.0, "Ge": 0.01}, "threshold_shift_V": 0.539, "largest_force_left_eV_per_angstrom": 0.308, "dopants": {"Ge": {"effective_coordination_number": 4.45, "oxygen_bond_angstrom": 1.797, "share_of_its_oxygens_on_Si": 0.44, "share_of_its_oxygens_on_Hf": 0.56}, "Mg": {"effective_coordination_number": 3.69, "oxygen_bond_angstrom": 1.974, "share_of_its_oxygens_on_Si": 0.84, "share_of_its_oxygens_on_Hf": 0.42}}, "Si_O_Si_bridges": 37, "oxygens_on_one_Si": 23, "O_O_bonds": 0}, "structure_from_the_learned_potentials": {"cell_angstrom": [10.5, 10.5, 28.0], "elements": "Si O O O O O Si Si Si O O Si O O O O Si O Si O O Si Si O O O Si O O Si O O Si Si O Si O Si O O Si Si Si O O O O O Si O O O O O O O O O Si O O O Si O Si O Si O O O Si O Hf Hf Hf O O O O O O O O O O O O Hf Hf Hf O O Hf Hf Hf O Hf Hf O Hf Hf O O O O O Hf O O O Hf Hf O Hf O O O Hf O Hf O O O O O O O O Hf O O O O O O Hf Hf Hf O Hf O O O O O O Mg O Mg O Mg O O Mg Mg O Ge Mg O O Ge O", "tags": "111000101110100101011000000101000111100011001001010100101011011010010101222211222112211111121122212121211122111121112212211112222212212122211122111111111111111111", "positions_angstrom": [[9.459, 6.596, 10.867], [9.143, 5.475, 9.741], [4.283, 2.536, 11.12], [1.648, 9.165, 5.52], [3.771, 7.743, 5.142], [7.476, 1.032, 5.782], [4.404, 1.163, 15.072], [8.667, 5.42, 8.196], [4.225, 5.292, 13.433], [5.716, 2.019, 15.558], [6.585, 3.877, 10.681], [5.131, 8.196, 5.929], [9.282, 10.403, 15.107], [7.151, 5.95, 8.076], [3.136, 3.356, 7.085], [9.604, 8.163, 10.593], [9.757, 3.975, 6.173], [3.966, 8.197, 13.19], [4.71, 3.02, 7.057], [4.364, 1.11, 13.447], [1.907, 4.31, 9.231], [0.182, 9.459, 6.136], [2.316, 7.725, 5.838], [6.136, 0.165, 7.805], [9.752, 8.157, 5.798], [8.655, 4.036, 7.362], [6.038, 0.501, 6.245], [1.938, 9.699, 14.41], [9.465, 2.635, 5.368], [1.291, 5.967, 12.838], [4.958, 1.707, 6.119], [1.26, 6.576, 5.419], [10.224, 6.617, 5.983], [2.654, 8.31, 14.141], [2.791, 4.958, 14.66], [5.603, 2.644, 10.135], [5.4, 5.842, 12.188], [5.891, 5.716, 7.087], [1.317, 1.88, 8.386], [0.708, 3.971, 6.89], [6.427, 10.343, 9.408], [3.847, 2.461, 12.668], [0.189, 0.71, 8.545], [9.818, 6.382, 7.555], [2.842, 5.598, 12.32], [0.458, 9.828, 7.711], [9.933, 0.17, 5.42], [6.442, 1.29, 10.21], [9.016, 1.282, 6.136], [0.341, 4.812, 13.503], [6.062, 6.858, 5.913], [10.403, 0.231, 10.052], [9.345, 1.273, 7.757], [4.539, 5.926, 7.978], [3.453, 7.305, 9.846], [2.402, 7.455, 7.448], [0.526, 6.191, 11.388], [9.585, 5.311, 5.245], [9.338, 4.243, 14.073], [2.295, 2.721, 13.038], [4.741, 8.423, 7.499], [5.452, 9.339, 10.153], [8.222, 9.178, 15.546], [5.104, 2.772, 8.601], [9.182, 9.78, 10.646], [5.697, 9.625, 5.422], [1.774, 3.389, 7.956], [9.974, 2.728, 14.321], [5.662, 4.224, 6.487], [4.687, 3.69, 13.42], [3.788, 7.325, 8.255], [7.969, 9.837, 9.58], [4.36, 4.512, 22.418], [7.86, 9.765, 22.437], [6.11, 1.848, 21.322], [7.86, 0.733, 21.044], [2.616, 7.379, 19.229], [1.35, 7.339, 13.666], [6.112, 8.47, 22.806], [4.361, 3.259, 20.834], [7.864, 8.514, 20.851], [5.16, 5.849, 14.669], [3.168, 7.599, 15.538], [6.108, 5.66, 22.851], [6.107, 0.414, 22.858], [5.942, 9.751, 18.61], [2.861, 9.76, 18.542], [1.554, 3.26, 14.854], [4.358, 8.425, 18.783], [2.834, 5.804, 16.622], [6.182, 7.327, 19.301], [4.36, 0.732, 21.036], [9.591, 6.218, 16.983], [0.834, 3.544, 18.528], [4.36, 9.766, 22.434], [0.86, 0.733, 21.037], [0.86, 4.514, 22.424], [7.795, 3.436, 18.64], [4.362, 8.512, 20.85], [6.113, 0.902, 17.403], [7.859, 4.512, 22.422], [7.68, 7.01, 17.446], [2.61, 0.416, 22.854], [7.872, 9.886, 17.044], [6.291, 2.072, 19.148], [1.18, 4.486, 16.534], [2.612, 7.102, 21.331], [9.607, 3.22, 22.797], [9.551, 9.891, 18.977], [9.631, 2.158, 19.123], [4.208, 3.528, 18.735], [0.927, 8.51, 18.679], [9.613, 8.472, 22.807], [7.885, 8.625, 18.774], [9.547, 4.641, 18.346], [0.795, 9.977, 17.142], [7.861, 5.988, 21.038], [9.609, 1.851, 21.326], [4.771, 6.904, 17.348], [9.612, 7.103, 21.332], [2.612, 5.661, 22.852], [2.935, 1.876, 15.531], [9.644, 7.38, 19.07], [8.185, 6.322, 11.87], [2.33, 2.091, 19.093], [2.611, 3.221, 22.789], [0.856, 3.26, 20.84], [9.611, 0.416, 22.858], [2.61, 1.849, 21.32], [7.86, 3.26, 20.837], [7.927, 1.958, 17.21], [9.61, 5.661, 22.852], [0.862, 5.985, 21.038], [0.961, 7.07, 17.174], [0.86, 8.511, 20.85], [9.603, 0.778, 17.549], [0.86, 9.767, 22.433], [6.111, 7.103, 21.33], [6.109, 3.218, 22.791], [2.51, 0.864, 17.403], [2.526, 4.683, 18.697], [9.35, 8.01, 15.806], [4.362, 5.985, 21.033], [2.61, 8.473, 22.804], [6.878, 8.787, 14.846], [4.314, 1.743, 17.795], [5.202, 7.822, 14.928], [0.742, 2.033, 17.024], [4.602, 8.107, 11.277], [9.14, 5.152, 15.362], [2.341, 5.744, 10.268], [8.95, 10.296, 12.13], [5.967, 4.692, 19.156], [9.364, 0.966, 13.501], [0.412, 9.134, 15.388], [7.951, 4.091, 13.201], [6.972, 5.02, 11.96], [5.7, 4.049, 15.535], [4.258, 4.362, 16.888], [4.49, 10.378, 16.072], [6.232, 5.977, 17.914], [7.002, 4.586, 16.983]]}, "structure_after_r2SCAN": {"cell_angstrom": [10.5, 10.5, 28.0], "elements": "Si O O O O O Si Si Si O O Si O O O O Si O Si O O Si Si O O O Si O O Si O O Si Si O Si O Si O O Si Si Si O O O O O Si O O O O O O O O O Si O O O Si O Si O Si O O O Si O Hf Hf Hf O O O O O O O O O O O O Hf Hf Hf O O Hf Hf Hf O Hf Hf O Hf Hf O O O O O Hf O O O Hf Hf O Hf O O O Hf O Hf O O O O O O O O Hf O O O O O O Hf Hf Hf O Hf O O O O O O Mg O Mg O Mg O O Mg Mg O Ge Mg O O Ge O", "tags": "111000101110100101011000000101000111100011001001010100101011011010010101222211222112211111121122212121211122111121112212211112222212212122211122111111111111111111", "positions_angstrom": [[9.535, 6.522, 10.86], [9.135, 5.409, 9.743], [4.25, 2.595, 11.009], [1.648, 9.165, 5.52], [3.771, 7.743, 5.142], [7.476, 1.032, 5.782], [3.934, 1.02, 14.784], [8.667, 5.42, 8.196], [4.282, 5.352, 13.0], [5.195, 1.908, 15.329], [6.584, 3.93, 10.434], [5.131, 8.196, 5.929], [8.784, 10.311, 14.93], [7.151, 5.95, 8.076], [3.136, 3.356, 7.085], [9.649, 8.074, 10.489], [9.757, 3.975, 6.173], [3.558, 8.329, 13.084], [4.71, 3.02, 7.057], [3.974, 1.078, 13.167], [1.91, 4.31, 9.232], [0.182, 9.459, 6.136], [2.316, 7.725, 5.838], [6.136, 0.165, 7.805], [9.752, 8.157, 5.798], [8.655, 4.036, 7.362], [6.038, 0.501, 6.245], [1.496, 9.71, 14.347], [9.465, 2.635, 5.368], [1.226, 5.792, 12.99], [4.958, 1.707, 6.119], [1.26, 6.576, 5.419], [10.224, 6.617, 5.983], [2.241, 8.338, 14.038], [1.983, 5.065, 14.441], [5.617, 2.646, 10.087], [5.444, 5.823, 11.947], [5.891, 5.716, 7.087], [1.317, 1.88, 8.386], [0.708, 3.971, 6.89], [6.414, 10.371, 9.396], [3.583, 2.505, 12.459], [0.189, 0.71, 8.545], [9.818, 6.382, 7.555], [2.806, 5.662, 12.248], [0.458, 9.828, 7.711], [9.933, 0.17, 5.42], [6.499, 1.319, 10.217], [9.016, 1.282, 6.136], [-0.044, 4.683, 13.282], [6.062, 6.858, 5.913], [10.354, 0.191, 10.036], [9.345, 1.273, 7.757], [4.539, 5.926, 7.978], [3.392, 7.349, 9.83], [2.402, 7.455, 7.448], [0.547, 6.09, 11.404], [9.585, 5.311, 5.245], [9.012, 4.111, 13.836], [2.035, 2.814, 12.795], [4.741, 8.423, 7.499], [5.339, 9.488, 10.149], [7.715, 9.051, 15.246], [5.104, 2.772, 8.601], [9.163, 9.662, 10.558], [5.697, 9.625, 5.422], [1.774, 3.389, 7.956], [9.622, 2.587, 14.118], [5.662, 4.224, 6.487], [4.405, 3.719, 13.285], [3.788, 7.325, 8.255], [7.916, 9.743, 9.536], [3.79, 4.327, 22.085], [7.29, 9.579, 22.104], [5.539, 1.662, 20.989], [7.29, 0.547, 20.711], [2.047, 7.184, 18.883], [0.993, 7.333, 13.551], [5.541, 8.285, 22.473], [3.791, 3.074, 20.501], [7.293, 8.329, 20.518], [4.727, 5.889, 14.439], [2.727, 7.59, 15.431], [5.537, 5.474, 22.518], [5.536, 0.228, 22.525], [5.375, 9.545, 18.292], [2.301, 9.569, 18.214], [1.117, 3.152, 14.602], [3.79, 8.241, 18.452], [2.254, 5.729, 16.423], [5.627, 7.14, 18.989], [3.79, 0.546, 20.703], [9.029, 6.054, 16.722], [0.281, 3.347, 18.231], [3.789, 9.581, 22.1], [0.289, 0.548, 20.704], [0.289, 4.328, 22.091], [7.252, 3.244, 18.316], [3.792, 8.326, 20.517], [5.583, 0.721, 17.092], [7.288, 4.326, 22.089], [7.102, 6.833, 17.126], [2.039, 0.231, 22.521], [7.276, 9.704, 16.736], [5.734, 1.883, 18.824], [0.656, 4.255, 16.344], [2.041, 6.917, 20.998], [9.036, 3.035, 22.464], [8.969, 9.701, 18.653], [9.073, 1.967, 18.806], [3.636, 3.325, 18.386], [0.363, 8.339, 18.356], [9.042, 8.287, 22.474], [7.309, 8.45, 18.446], [8.974, 4.46, 18.064], [0.23, 9.763, 16.85], [7.29, 5.802, 20.705], [9.039, 1.665, 20.993], [4.19, 6.636, 17.12], [9.041, 6.918, 20.999], [2.041, 5.475, 22.518], [2.458, 1.694, 15.239], [9.077, 7.194, 18.746], [8.243, 6.271, 11.869], [1.772, 1.896, 18.766], [2.041, 3.035, 22.456], [0.285, 3.075, 20.507], [9.041, 0.23, 22.525], [2.04, 1.664, 20.987], [7.289, 3.075, 20.504], [7.391, 1.777, 16.89], [9.039, 5.475, 22.519], [0.291, 5.8, 20.705], [0.408, 6.878, 16.866], [0.29, 8.325, 20.517], [9.054, 0.582, 17.207], [0.29, 9.582, 22.1], [5.54, 6.917, 20.997], [5.538, 3.033, 22.458], [1.933, 0.66, 17.055], [1.985, 4.49, 18.474], [8.813, 7.871, 15.542], [3.791, 5.8, 20.7], [2.04, 8.287, 22.471], [6.426, 8.724, 14.43], [3.748, 1.502, 17.497], [4.735, 7.864, 14.742], [0.2, 1.81, 16.722], [4.224, 8.474, 11.207], [8.668, 4.983, 15.112], [2.216, 5.808, 10.238], [8.872, 10.092, 12.056], [5.4, 4.486, 18.857], [8.94, 0.898, 13.331], [-0.114, 8.933, 15.033], [7.687, 3.901, 12.92], [7.009, 5.022, 11.703], [5.127, 3.935, 15.257], [3.6, 4.152, 16.522], [4.108, 10.174, 15.687], [5.688, 5.779, 17.636], [6.435, 4.396, 16.687]]}, "run_times": ["melt and quench of 2 cells with the learned potential PET-MAD, 64 runs (162 atoms): 1,965 to 5,062 s each on 4 vCPUs (AMD EPYC, Intel Xeon).", "r²SCAN relaxation, 128 runs (162 atoms): 95 to 1,274 s each on 16 vCPUs (AMD EPYC, Intel Xeon).", "HSE06 single point, 3 runs (162 atoms): 422 to 584 s each on 16 vCPUs (AMD EPYC)."]}